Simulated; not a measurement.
{"formula": "Mg5Rh6Ge", "space_group": "Immm", "property": "band gap", "method": {"name": "HSE06, without phonons or spin–orbit coupling", "program": "dft", "known_error": "In our tests HSE06 closed several narrow gaps, of up to 0.3 eV, and an optical one of 0.75 eV. A zero can also be false where the real crystal has a lower symmetry."}, "structure": {"cell": {"a": 4.336, "b": 6.152, "c": 12.989}, "sites": [["Mg", "2a", 0, 0, 0], ["Mg", "4i", 0, 0, 0.3261], ["Mg", "4j", 0.5, 0, 0.1649], ["Rh", "4h", 0, 0.2333, 0.5], ["Rh", "8l", 0, 0.2586, 0.1608], ["Ge", "2d", 0.5, 0, 0.5]], "relaxed_in": "r²SCAN", "starting_structure": "a calculated one from the Alexandria database"}, "values": {"band_gap_eV": 0.0}, "ground_state": {"method": "r²SCAN", "program": "dft", "energy_above_hull_meV_per_atom": 0, "band_gap_eV": 0.0, "magnetic_order": "none"}, "run_times": {"this_property": ["HSE06 single point with band energies (12 atoms, 135 k-points, bands at 9 k-points): 52 s on 16 vCPUs (AMD EPYC)."]}}